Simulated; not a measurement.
{"series": "Ions by the loss of F from HfFₙ, in the gas", "what_changes": "the number of F ligands, n", "about": "These values are gathered from the members' own records, and the series may have further members that aren't given here. A pair of members is compared in the methods that have both. The methods disagree on it if two put it in opposite orders, each by more than any stated margin, and it's otherwise too close to tell if one is within that margin. Signs are counted likewise. A percentage is null where the mean size is within the margin. Agreement between methods doesn't show that they're right.", "quantities": [{"quantity": "the threshold at 0 K of dissociative attachment, with the electron on what is lost, in eV", "methods_and_checks": ["A threshold is the least energy that an electron has to bring for the parts at rest, with no barrier or resonance calculated, and a negative one means that the step gives out energy. Single points in PySCF, in a triple-zeta basis with diffuse functions (quadruple zeta for CCSD(T)), on ωB97X-D3(BJ) structures, with a shared spin–orbit shift and, unless the value is vertical, zero-point energy. A member may never have been made. Each ion has the lowest form that any start reached. Other isomers weren't searched for, and may lie lower. Thresholds of attachment aren't checked against measurements."], "members": [{"member": "e⁻ + HfF → Hf + F⁻", "note": "One determinant may give only part of the spin–orbit lowering of the free Hf, so thresholds that produce it may be too high.", "ωB97M-V": 3.53, "PBE0-D3(BJ)": 3.53, "r²SCAN-D4": 3.61, "B2GP-PLYP-D3(BJ)": 3.52, "CCSD(T)": 3.59}, {"member": "e⁻ + HfF2 → HfF + F⁻", "ωB97M-V": 3.37, "PBE0-D3(BJ)": 3.36, "r²SCAN-D4": 3.57, "B2GP-PLYP-D3(BJ)": 3.4, "CCSD(T)": 3.46}, {"member": "e⁻ + HfF3 → HfF2 + F⁻", "ωB97M-V": 3.24, "PBE0-D3(BJ)": 3.53, "r²SCAN-D4": 3.67, "B2GP-PLYP-D3(BJ)": 3.34, "CCSD(T)": 3.2}, {"member": "e⁻ + HfF4 → HfF3 + F⁻", "ωB97M-V": 3.6, "PBE0-D3(BJ)": 3.54, "r²SCAN-D4": 3.62, "B2GP-PLYP-D3(BJ)": 3.56, "CCSD(T)": 3.61}], "agreement": {"margin": 0.05, "all methods": {"on_each_member's_sign": {"agree": 4, "disagree": 0}, "on_each_pair's_order": {"agree": 0, "disagree": 2, "too_close_to_tell": 4}}, "PBE0-D3(BJ) against ωB97M-V": {"on_each_member's_sign": {"agree": 4, "disagree": 0}, "on_each_pair's_order": {"agree": 2, "disagree": 1, "too_close_to_tell": 3}, "mean_difference": 0.055, "mean_absolute_difference_as_percent_of_the_mean_size": 2.6, "mean_absolute_difference_in_changes_between_members_as_percent_of_their_mean_size": 85.5}, "r²SCAN-D4 against ωB97M-V": {"on_each_member's_sign": {"agree": 4, "disagree": 0}, "on_each_pair's_order": {"agree": 0, "disagree": 2, "too_close_to_tell": 4}, "mean_difference": 0.182, "mean_absolute_difference_as_percent_of_the_mean_size": 5.3, "mean_absolute_difference_in_changes_between_members_as_percent_of_their_mean_size": 108.9}, "B2GP-PLYP-D3(BJ) against ωB97M-V": {"on_each_member's_sign": {"agree": 4, "disagree": 0}, "on_each_pair's_order": {"agree": 5, "disagree": 0, "too_close_to_tell": 1}, "mean_difference": 0.02, "mean_absolute_difference_as_percent_of_the_mean_size": 1.3, "mean_absolute_difference_in_changes_between_members_as_percent_of_their_mean_size": 37.1}, "CCSD(T) against ωB97M-V": {"on_each_member's_sign": {"agree": 4, "disagree": 0}, "on_each_pair's_order": {"agree": 5, "disagree": 0, "too_close_to_tell": 1}, "mean_difference": 0.03, "mean_absolute_difference_as_percent_of_the_mean_size": 1.5, "mean_absolute_difference_in_changes_between_members_as_percent_of_their_mean_size": 35.5}}}, {"quantity": "the threshold at 0 K of dissociative ionisation, in eV", "methods_and_checks": ["A threshold is the least energy that an electron has to bring for the parts at rest, with no barrier or resonance calculated, and a negative one means that the step gives out energy. Single points in PySCF, in a triple-zeta basis with diffuse functions (quadruple zeta for CCSD(T)), on ωB97X-D3(BJ) structures, with a shared spin–orbit shift and, unless the value is vertical, zero-point energy. A member may never have been made. Each ion has the lowest form that any start reached. Other isomers weren't searched for, and may lie lower. The check that follows covers only the members that are marked as within it. On 16 measured thresholds of dissociative ionisation (of halomethanes, three hydrides and three carbonyls), ωB97M-V is off by a mean of 0.25 eV (2.1%), which passes the limit of 3% that was set beforehand, as do its trends."], "members": [{"member": "e⁻ + HfF → Hf⁺ + F + 2 e⁻", "note": "The spin–orbit shift, which is only rough for a transition metal's ions, is 0.19 eV for this value. In ωB97M-V, Hf⁺ is a mixture of spins (⟨S²⟩ is 0.91, against 0.75 for a pure doublet), and no energy is corrected for that. Its own record has more doubts.", "ωB97M-V": 13.32, "PBE0-D3(BJ)": 13.32, "r²SCAN-D4": 13.45, "B2GP-PLYP-D3(BJ)": 13.37, "CCSD(T)": 13.37}, {"member": "e⁻ + HfF2 → HfF⁺ + F + 2 e⁻", "note": "In ωB97M-V, HfF⁺ is a mixture of spins (⟨S²⟩ is 0.38, against 0.00 for a pure singlet), and no energy is corrected for that.", "ωB97M-V": 13.86, "PBE0-D3(BJ)": 13.7, "r²SCAN-D4": 13.87, "B2GP-PLYP-D3(BJ)": 13.9, "CCSD(T)": 14.02}, {"member": "e⁻ + HfF3 → HfF2⁺ + F + 2 e⁻", "ωB97M-V": 14.35, "PBE0-D3(BJ)": 14.27, "r²SCAN-D4": 14.44, "B2GP-PLYP-D3(BJ)": 14.38, "CCSD(T)": 14.41}, {"member": "e⁻ + HfF4 → HfF3⁺ + F + 2 e⁻", "ωB97M-V": 14.93, "PBE0-D3(BJ)": 14.81, "r²SCAN-D4": 14.95, "B2GP-PLYP-D3(BJ)": 14.97, "CCSD(T)": 14.98}], "agreement": {"margin": 0.05, "all methods": {"on_each_member's_sign": {"agree": 4, "disagree": 0}, "on_each_pair's_order": {"agree": 6, "disagree": 0}}, "PBE0-D3(BJ) against ωB97M-V": {"on_each_member's_sign": {"agree": 4, "disagree": 0}, "on_each_pair's_order": {"agree": 6, "disagree": 0}, "mean_difference": -0.09, "mean_absolute_difference_as_percent_of_the_mean_size": 0.6, "mean_absolute_difference_in_changes_between_members_as_percent_of_their_mean_size": 9.8}, "r²SCAN-D4 against ωB97M-V": {"on_each_member's_sign": {"agree": 4, "disagree": 0}, "on_each_pair's_order": {"agree": 6, "disagree": 0}, "mean_difference": 0.0625, "mean_absolute_difference_as_percent_of_the_mean_size": 0.4, "mean_absolute_difference_in_changes_between_members_as_percent_of_their_mean_size": 8.1}, "B2GP-PLYP-D3(BJ) against ωB97M-V": {"on_each_member's_sign": {"agree": 4, "disagree": 0}, "on_each_pair's_order": {"agree": 6, "disagree": 0}, "mean_difference": 0.04, "mean_absolute_difference_as_percent_of_the_mean_size": 0.3, "mean_absolute_difference_in_changes_between_members_as_percent_of_their_mean_size": 1.1}, "CCSD(T) against ωB97M-V": {"on_each_member's_sign": {"agree": 4, "disagree": 0}, "on_each_pair's_order": {"agree": 6, "disagree": 0}, "mean_difference": 0.08, "mean_absolute_difference_as_percent_of_the_mean_size": 0.6, "mean_absolute_difference_in_changes_between_members_as_percent_of_their_mean_size": 6.4}}}, {"quantity": "the threshold at 0 K of dissociative attachment, with the electron on what remains, in eV", "methods_and_checks": ["A threshold is the least energy that an electron has to bring for the parts at rest, with no barrier or resonance calculated, and a negative one means that the step gives out energy. Single points in PySCF, in a triple-zeta basis with diffuse functions (quadruple zeta for CCSD(T)), on ωB97X-D3(BJ) structures, with a shared spin–orbit shift and, unless the value is vertical, zero-point energy. A member may never have been made. Each ion has the lowest form that any start reached. Other isomers weren't searched for, and may lie lower. Thresholds of attachment aren't checked against measurements."], "members": [{"member": "e⁻ + HfF2 → HfF⁻ + F", "ωB97M-V": 6.72, "PBE0-D3(BJ)": 6.36, "r²SCAN-D4": 6.56, "B2GP-PLYP-D3(BJ)": 6.71, "CCSD(T)": 6.69}, {"member": "e⁻ + HfF3 → HfF2⁻ + F", "ωB97M-V": 5.78, "PBE0-D3(BJ)": 5.84, "r²SCAN-D4": 6.1, "B2GP-PLYP-D3(BJ)": 5.86, "CCSD(T)": 5.78}, {"member": "e⁻ + HfF4 → HfF3⁻ + F", "ωB97M-V": 5.7, "PBE0-D3(BJ)": 5.64, "r²SCAN-D4": 5.88, "B2GP-PLYP-D3(BJ)": 5.69, "CCSD(T)": 5.63}], "agreement": {"margin": 0.05, "all methods": {"on_each_member's_sign": {"agree": 3, "disagree": 0}, "on_each_pair's_order": {"agree": 3, "disagree": 0}}, "PBE0-D3(BJ) against ωB97M-V": {"on_each_member's_sign": {"agree": 3, "disagree": 0}, "on_each_pair's_order": {"agree": 3, "disagree": 0}, "mean_difference": -0.12, "mean_absolute_difference_as_percent_of_the_mean_size": 2.6, "mean_absolute_difference_in_changes_between_members_as_percent_of_their_mean_size": 41.2}, "r²SCAN-D4 against ωB97M-V": {"on_each_member's_sign": {"agree": 3, "disagree": 0}, "on_each_pair's_order": {"agree": 3, "disagree": 0}, "mean_difference": 0.113, "mean_absolute_difference_as_percent_of_the_mean_size": 3.6, "mean_absolute_difference_in_changes_between_members_as_percent_of_their_mean_size": 47.1}, "B2GP-PLYP-D3(BJ) against ωB97M-V": {"on_each_member's_sign": {"agree": 3, "disagree": 0}, "on_each_pair's_order": {"agree": 3, "disagree": 0}, "mean_difference": 0.02, "mean_absolute_difference_as_percent_of_the_mean_size": 0.5, "mean_absolute_difference_in_changes_between_members_as_percent_of_their_mean_size": 8.8}, "CCSD(T) against ωB97M-V": {"on_each_member's_sign": {"agree": 3, "disagree": 0}, "on_each_pair's_order": {"agree": 3, "disagree": 0}, "mean_difference": -0.0333, "mean_absolute_difference_as_percent_of_the_mean_size": 0.5, "mean_absolute_difference_in_changes_between_members_as_percent_of_their_mean_size": 6.9}}}]}